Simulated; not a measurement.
{"formula": "HfTa5", "space_group": "Cmmm", "property": "plasma frequency and Fermi velocity", "method": {"name": "r²SCAN", "program": "The DFT code and BoltzTraP2 26.3.1", "known_error": "In our tests on 28 metals, its plasma frequencies missed the measured ones by 13% in the median and were mostly too high, most of all in the magnets Fe and FeSn, at 1.7 and 2.6 times the measured."}, "notes": ["BoltzTraP2 interpolated the bands from 5900 irreducible k-points. The sums over the Fermi surface are at 300 K, without spin–orbit coupling. The plasma frequency is Drude's, unscreened. All electrons are taken to have one mean free path λ, which isn't calculated. Correlations that make electrons heavier are left out."], "structure": {"cell": {"a": 4.719, "b": 10.011, "c": 4.735}, "sites": [["Hf", "2a", 0, 0, 0], ["Ta", "2c", 0.5, 0, 0.5], ["Ta", "4i", 0, 0.327, 0], ["Ta", "4j", 0, 0.1728, 0.5]], "relaxed_in": "r²SCAN", "starting_structure": "a calculated one from the Alexandria database"}, "values": {"plasma_frequency_eV": 6.33, "rms_fermi_velocity_1e5_m_per_s": 4.4, "resistivity_times_mean_free_path_1e-16_ohm_m2": 5.83, "lowest_plasma_frequency_eV": 5.19, "highest_plasma_frequency_eV": 6.9, "resistivity_times_mean_free_path_along_best_axis_1e-16_ohm_m2": 5.06, "resistivity_times_mean_free_path_along_worst_axis_1e-16_ohm_m2": 8.3}, "ground_state": {"method": "r²SCAN", "program": "dft", "energy_above_hull_meV_per_atom": 80, "magnetic_order": "none"}, "notes_on_the_results": {"notes": ["The plasma frequency is 6.90 eV along c, 6.75 along a and 5.19 along b, with a root mean square of 6.33. On their own k-mesh, these sums have 1.47 states per eV and atom at the Fermi level.", "The resistivity times λ is 5.06 × 10⁻¹⁶ Ω m² along c, 5.10 along a and 8.30 along b, with a harmonic mean of 5.83."]}, "run_times": {"this_property": ["r²SCAN single point with band energies (6 atoms, 420 k-points, bands at 125 k-points): 23 s on 4 vCPUs (Intel Xeon).", "r²SCAN single point with band energies, 10 runs (6 atoms, 420 k-points): from 11 s (bands at 1,966 k-points) to 37 s (bands at 1,967 k-points) on 16 vCPUs, summing to 3.4 min.", "BoltzTraP2, band interpolation and Boltzmann transport, 4 runs (6 atoms, 8 bands): from 9 s (125 irreducible k-points) to 44 s (2,100 irreducible k-points) on 4 vCPUs (AMD EPYC), summing to 79 s.", "BoltzTraP2, band interpolation and Boltzmann transport (6 atoms, 8 bands, 5,900 irreducible k-points): 1.9 min on 32 vCPUs (AMD EPYC).", "Together these used 2.0 vCPU-hours."]}}